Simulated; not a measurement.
{"formula": "Ag2AuAl", "space_group": "C2/m", "property": "electric field gradients and quadrupole couplings", "method": {"name": "r²SCAN", "program": "dft", "known_error": "These runs use's own PAW data, which differ from the ground state's."}, "notes": ["The gradients are for atoms at rest. Vzz is the tensor's principal value of largest size. A coupling is the size of eQVzz/h, for the isotope's tabulated quadrupole moment Q (Stone, IAEA, INDC(NDS)-0833, 2021).", "Spin–orbit coupling is left out, which can move the gradients at and beside Au. In our tests it moved some heavy elements' by next to nothing, and Bi's in Bi₂Se₃ by over half."], "caution": "Some of these results are doubtful; see the notes after them.", "structure": {"cell": {"a": 9.844, "b": 3.105, "c": 4.588, "beta": 108.6}, "sites": [["Ag", "4i", 0.2362, 0, 0.7385], ["Au", "2a", 0, 0, 0], ["Al", "2d", 0, 0.5, 0.5]], "relaxed_in": "r²SCAN", "starting_structure": "a calculated one from the Alexandria database"}, "values": {"sites": {"Ag": {"Vzz_1e21_V_per_m2": 2.67, "asymmetry": 0.71}, "Au": {"Vzz_1e21_V_per_m2": -8.46, "asymmetry": 0.06, "Vzz_axis": "towards a neighbouring Ag", "isotope": "197Au", "quadrupole_coupling_size_MHz": 112, "highest_NQR_line_MHz": 56.0}, "Al": {"Vzz_1e21_V_per_m2": -0.58, "asymmetry": 0.1, "isotope": "27Al", "quadrupole_coupling_size_MHz": 2.07, "highest_NQR_line_MHz": 0.618}}}, "ground_state": {"method": "r²SCAN", "program": "dft", "energy_above_hull_meV_per_atom": 74, "magnetic_order": "none"}, "notes_on_the_results": {"notes": ["By Löwdin's projections in the DFT code, Au's d orbitals hold 9.69 electrons, and dxy + dx²−y² − (dxz + dyz)/2 − dz² is −0.01, with z along the axis of Vzz. These counts move charge from anions to cations, so they compare only between sites with like neighbours, and to about 0.03 electron. A positive imbalance makes Vzz more positive, but uneven p orbitals, which aren't counted, often outweigh it.", "The gradient at Au is less sure than the known error says. Those of linear gold(I) were 11 to 38% too small, and those of square-planar gold(III) up to 1.9 mm/s off, most of all where the measured one is near zero.", "At Ag and Al, a coarser mesh of k-points may change the gradient by up to a quarter, or by 0.04 × 10²¹ V/m² where it is small.", "The remaining notes are on the crystal's structure and ground state.", "Started from a learned potential's guess instead, DFT relaxes the crystal into another form, with space group Immm and 16.59 Å³ per atom, which is 6 meV per atom lower, and which the energy above the hull doesn't count."]}, "run_times": {"this_property": ["r²SCAN single point with electric field gradients (4 atoms, 16,000 k-points): 55 s on 16 vCPUs (Intel Xeon).", "r²SCAN single point with electric field gradients on a coarser k-mesh as a check (4 atoms, 6,561 k-points): 2.8 min on 4 vCPUs (Intel Xeon).", "r²SCAN single point (4 atoms, 3,456 k-points): 23 s on 16 vCPUs (Intel Xeon).", "Together these used 32 vCPU-minutes."]}}